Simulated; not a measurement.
{"formula": "MgIrTaO6", "space_group": "P4_2nm", "property": "electric field gradients and quadrupole couplings", "method": {"name": "r²SCAN", "program": "dft", "known_error": "These runs use the DFT code's usual PAW data, as the ground state did."}, "notes": ["The gradients are for atoms at rest. Vzz is the tensor's principal value of largest size. A coupling is the size of eQVzz/h, for the isotope's tabulated quadrupole moment Q (Stone, IAEA, INDC(NDS)-0833, 2021). A site's number counts its element's sites in the structure's order.", "Spin–orbit coupling is left out, which can move the gradients at and beside Ir and Ta. In our tests it moved some heavy elements' by next to nothing, and Bi's in Bi₂Se₃ by over half.", "The gradients are those of the magnetic state, whose order, uneven filling of the orbitals or slight distortion can give a site a gradient or an asymmetry that the structure's symmetry forbids. Where it makes a site's atoms differ, the largest is given. An NQR line leaves out the hyperfine field of that order, which would split it.", "The gradient at Ir depends on how its open d shell is filled, which spin–orbit coupling, left out here, can change. In our tests on four salts of Fe with nearly degenerate d orbitals, the splittings were mostly 1.6 to 3 times too large.", "The remaining notes are on the crystal's structure and ground state.", "The magnetic orders were compared without spin–orbit coupling, which is strong on Ir, and can change which is lowest.", "r²SCAN can choose the wrong magnetic order, or give one to a crystal that really has none."], "caution": "The crystal's structure or ground state is in some doubt; see the notes after the results.", "values": {"sites": {"Mg": {"Vzz_1e21_V_per_m2": -1.05, "asymmetry": 0.73, "isotope": "25Mg", "quadrupole_coupling_size_MHz": 5.05, "highest_NQR_line_MHz": 1.4}, "Ir": {"Vzz_1e21_V_per_m2": 26.3, "asymmetry": 0.23, "Vzz_axis": "at right angles to c (towards a neighbouring O)", "isotope": "191Ir", "quadrupole_coupling_size_MHz": 519, "highest_NQR_line_MHz": 262}, "Ta": {"Vzz_1e21_V_per_m2": 15.9, "asymmetry": 0.4, "isotope": "181Ta", "quadrupole_coupling_size_MHz": 1216, "highest_NQR_line_MHz": 256}, "O1": {"Vzz_1e21_V_per_m2": 7.93, "asymmetry": 0.15, "isotope": "17O", "quadrupole_coupling_size_MHz": 4.91, "highest_NQR_line_MHz": 1.46}, "O2": {"Vzz_1e21_V_per_m2": 8.14, "asymmetry": 0.14, "isotope": "17O", "quadrupole_coupling_size_MHz": 5.04, "highest_NQR_line_MHz": 1.51}, "O3": {"Vzz_1e21_V_per_m2": 7.31, "asymmetry": 0.29, "isotope": "17O", "quadrupole_coupling_size_MHz": 4.53, "highest_NQR_line_MHz": 1.34}}}, "structure": {"cell": {"a": 4.644, "c": 9.248}, "sites": [["Mg", "2a", 0, 0, 0], ["Ir", "2a", 0, 0, 0.3314], ["Ta", "2a", 0, 0, 0.6642], ["O", "4c", 0.1906, 0.1906, 0.499], ["O", "4c", 0.1993, 0.1993, 0.1725], ["O", "4c", 0.2078, 0.2078, 0.8239]], "relaxed_in": "r²SCAN", "starting_structure": "a calculated one from the Alexandria database"}, "ground_state": {"method": "r²SCAN", "program": "dft", "energy_above_hull_meV_per_atom": 75, "magnetic_order": "antiferromagnetic"}, "notes_on_the_results": {"notes": ["By Löwdin's projections in the DFT code, Ir's d orbitals hold 6.72 electrons, and dxy + dx²−y² − (dxz + dyz)/2 − dz² is +0.51, with z along the axis of Vzz. These counts move charge from anions to cations, so they compare only between sites with like neighbours, and to about 0.03 electron. A positive imbalance makes Vzz more positive, but uneven p orbitals, which aren't counted, often outweigh it.", "The gradient at Ir is less sure than the known error says.", "The remaining notes are on the crystal's structure and ground state.", "Without a U, the gap in r²SCAN of a compound with moments on an open d shell can be several times too narrow.", "By the formula's charges, its Ir has four 5d electrons, and in an octahedron spin–orbit coupling usually leaves such an ion with no moment (J = 0). So the real crystal may well have no moments on Ir, and no order of them. In our tests K₂OsBr₆ and Ba₂YIrO₆ kept their moments even with the coupling, though both are really non-magnetic (Warzanowski et al., doi:10.1103/PhysRevB.108.125120, 2023; and Hammerath et al., arXiv:1707.06027, 2017).", "We don't give the band gap with spin–orbit coupling, which is in doubt."]}, "run_times": {"this_property": ["r²SCAN single point with electric field gradients (36 atoms, 100 k-points, spin-polarised): 2.9 min on 4 vCPUs (Intel Xeon).", "r²SCAN single point (36 atoms, 100 k-points, spin-polarised): 39 s on 16 vCPUs (AMD EPYC).", "Together these used 22 vCPU-minutes."]}}